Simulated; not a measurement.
{"formula": "Ru2MnSi", "space_group": "P4/mmm", "property": "orbital make-up of the electronic states", "method": {"name": "r²SCAN, with Löwdin's projections of the states", "program": "our DFT code", "known_error": "In our tests on 61 crystals, our DFT code and VASP agreed within 0.05 eV on a centre and 1 point on a share nine times in ten, but another choice of orbitals often changes a share by 10 to 60% of itself, and typically moves a centre by 0.1 eV, or by 0.3 for an early metal's d and 0.7 for a metal's p."}, "notes": ["Our DFT code projects the states on free atoms' orbitals, made orthogonal by Löwdin's method, and our own script averages over energy, so counts and shares are approximate.", "A shell's centre is the mean energy of the middle 80% of its filled states, over all its element's atoms, and its marks are the means around their 10% and 90% points. Its count includes its share of the bonds, so a formally empty shell has one too.", "Energies are from the Fermi level, and states are counted down to −12 eV, or −17 for Si 3p. A shell may have gaps between its marks, so its centre is a mean and needn't be a level. Weight in a distant band can pull a mark far out, and the centre too.", "Densities of states are of both spins, and are converged to about 5%, except beside narrow peaks and in dips. Those at the Fermi level are averaged over about 0.1 eV, so beside a steep edge they take in its tail.", "The rest of the states lies in shells that aren't named, such as most elements' outer s, or in no orbital, as between the atoms. Most metals' empty p shells aren't projected on, so their neighbours' counts and shares take in part of that weight.", "The remaining notes are on the crystal's structure and ground state.", "r²SCAN can give a metal moments that are too large, or that the real one lacks, and can choose the wrong order."], "structure": {"cell": {"a": 4.147, "c": 2.957}, "sites": [["Ru", "2e", 0, 0.5, 0.5], ["Mn", "1a", 0, 0, 0], ["Si", "1c", 0.5, 0.5, 0]], "relaxed_in": "r²SCAN", "starting_structure": "a calculated one from the Open Quantum Materials Database"}, "values": {"filled_shells": {"Ru 4d": {"electrons_per_atom": 7.5, "centre_eV": -3.03, "lower_mark_eV": -5.7, "upper_mark_eV": -1.0}, "Mn 3d": {"electrons_per_atom": 5.6, "centre_eV": -2.97, "lower_mark_eV": -5.2, "upper_mark_eV": -1.0}, "Si 3p": {"electrons_per_atom": 2.7, "centre_eV": -4.77, "lower_mark_eV": -7.1, "upper_mark_eV": -1.9}}, "states_at_the_fermi_level_per_eV_per_atom": 0.3, "mean_states_per_eV_per_atom_in_ranges_from_the_fermi_level": {"−1.5 to 0 eV": 0.76, "−0.3 to 0 eV": 0.35, "0 to 0.3 eV": 0.3, "0 to 1.5 eV": 0.48}, "shares_at_the_fermi_level_percent": {"Ru 4d": 62, "Mn 3d": 26, "Si 3p": 3, "the rest": 10}, "states_at_the_fermi_level_per_eV_per_atom_of_its_element": {"Ru 4d": 0.37, "Mn 3d": 0.31, "Si 3p": 0.033}}, "ground_state": {"method": "r²SCAN", "program": "our DFT code", "energy_above_hull_meV_per_atom": 43, "magnetic_order": "ferromagnetic"}, "notes_on_the_results": {"notes": ["Within 1.5 eV of the Fermi level the density of states, per eV and atom and averaged over about 0.1 eV, is highest (1.43) at the lower end of that range. Within 1.5 eV of the Fermi level it is lowest (0.29) at +0.05 eV.", "The remaining notes are on the crystal's structure and ground state.", "The crystal lies 43 meV per atom above another structure of this formula, one from the Materials Project in space group Fm-3m."]}, "run_times": {"this_property": ["Our DFT code, r²SCAN single point with density of states (4 atoms, 972 k-points, 5,632-point k-mesh for the density of states, spin-polarised): 59 s on 4 vCPUs (Intel Xeon)."]}}